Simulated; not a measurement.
{"formula": "Y2AlSn2", "space_group": "Immm", "property": "optical response and colour of a metal", "method": {"name": "r²SCAN", "program": "dft", "known_error": "In our tests on 21 metals, its reflectance near 633 nm missed the measured one by 4 percentage points in the median, but by 19 to 28 in copper, TiN and AuAl₂, and in an earlier test by 38 in VN."}, "notes": ["The spectrum is that of independent particles, without local fields or spin–orbit coupling. The free electrons' damping isn't calculated, but taken as 0.1 eV. The transitions between bands are smeared by 0.1 eV, and their lifetimes, which would smooth peaks and dips, are left out.", "A reflectance is a flat surface's at normal incidence, and the colour is that of its mirror reflection in daylight. They and ε are means over polarisations. The film is free-standing and has that mean ε, and the sunlight is AM1.5G. The sphere is far smaller than the wavelength, and a value for a range is a mean over photon energy. The dip is the lowest clear local minimum from 390 to 750 nm, and its place is only rough.", "The lowest plasmon is taken as the first energy at which ε₁ rises through zero with an ε₂ under 2, or under 5 if that zero is sharp. The strongest peak of energy loss can lie far higher. Over 8 eV ε₁ often grazes zero, so the plasmon can be many eV wide, and another zero could have counted. Its energy hasn't been tested against measurement."], "structure": {"cell": {"a": 4.268, "b": 6.597, "c": 9.023}, "sites": [["Y", "4i", 0, 0, 0.2842], ["Al", "2b", 0, 0.5, 0.5], ["Sn", "4g", 0, 0.2797, 0]], "relaxed_in": "r²SCAN", "starting_structure": "a guess, made by putting other elements into another crystal's structure, and relaxing or resizing it with learned potentials"}, "values": {"unscreened_plasma_energy_of_free_electrons_eV": 4.4, "least_unscreened_plasma_energy_over_polarisations_eV": 3.03, "polarisation_of_plasmon_and_onset": "along b", "lowest_plasmon_eV": 13.56, "interband_onset_eV": null, "reflectance_percent": {"450 nm": 51, "550 nm": 49, "633 nm": 52, "650 nm": 53}, "permittivity_at_633_nm": {"ε1": 2.7, "ε2": 16}, "dip_in_reflectance": {"wavelength_nm": 410, "reflectance_percent": 47}, "interband_ε2": {"0.5 eV": 28, "0.75 eV": 20, "1 eV": 20, "1.25 eV": 20, "1.5 eV": 19, "2 eV": 15, "3 eV": 14, "5 eV": 9.3}, "colour_CIELAB": {"L*": 76, "a*": 2, "b*": 0, "C*": 2}, "sunlight_absorbed_by_an_opaque_piece_percent": 46, "daylight_through_a_10_nm_film_percent": 28, "width_of_hyperbolic_range_eV": 0.0, "absorption_of_a_small_sphere_in_water_um2_per_um3": {"400 to 700 nm": 14, "700 to 1350 nm": 5.1}, "mean_interband_ε2_from_800_to_2500_nm": 21}, "ground_state": {"method": "r²SCAN", "program": "dft", "energy_above_hull_meV_per_atom": 63, "magnetic_order": "none"}, "notes_on_the_results": {"notes": ["The free electrons' plasma energy is 4.40 eV (4.3 along a, 5.5 along b and 3.0 along c). The plasmon is given for light polarised along b, where the crystal conducts best. With the transitions between bands, the lowest plasmon lies at 13.56 eV, where that polarisation's ε₁ rises through zero and ε₂, with the free electrons' part, is 0.16.", "For light polarised along b, the ε₂ of the transitions between bands is already over 1 at 0.3 eV, the lowest energy that is looked at, so no onset is given. A clear window, in which it stays under 1 just above the plasmon, is looked for only where the plasmon lies under 5 eV.", "At 633 nm, by axis, ε is 5.0 + 15i along a, −12 + 16i along b and 15 + 16i along c. Depending on the polarisation, it reflects 44% along a, 68% along b and 45% along c, a contrast of 23 points by the unrounded values.", "The absorption of a small sphere of it in water has no strong, clear peak between 0.5 and 5 eV, but rises to 56 μm² per μm³ by 5 eV. The sphere's plasmon needs ε₁ near −3.5 and a small ε₂.", "From 0.74 eV to 4.19 eV, ε₁ is negative for one polarisation and positive for another. But to count as hyperbolic it has to be larger in size than ε₂ in both, and no such range is 0.05 eV wide. Within that stretch it comes nearest at 1.88 eV, where ε is 4.1 + 16i along a, −14 + 18i along b and 15 + 14i along c."]}, "run_times": {"this_property": ["r²SCAN single point with independent-particle optics (5 atoms, 540 k-points, 270-point k-mesh for the optics, 73 bands, k·p interpolation between the k-points): 44 s on 4 vCPUs (AMD EPYC)."]}}